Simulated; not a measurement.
{"property": "charge levels of a point defect", "host": "cubic BN", "formula": "BN", "space_group": "F-43m", "defect": "Be on a site of B", "symbol": "Be_B", "method": "The defects' values and the gaps are calculated by DFT, and not measured. The main ones are the hybrid HSE06's, with PBE0's and r²SCAN's beside them where those were obtained. The program is the DFT code, a plane-wave PAW code, at 420 eV, with one mean-value k-point in each supercell. In every functional the cell is held at r²SCAN's lattice, and the host's sites and the distances between them are r²SCAN's. At each charge r²SCAN relaxed many starts in the small cell (sites, bonds made or broken, spins and random moves), and the best of those in the main cell. HSE06 then relaxed the best few at the charges that might be stable, with further starts where a carrier might settle on one atom. PBE0, whose gap is wider, relaxed HSE06's lowest states again. Charged cells have Kumagai and Oba's correction (Phys. Rev. B 89, 195205), by our own code, with the static permittivity. Band edges are the perfect crystal's in the same functional, a hybrid's from a coarse mesh plus r²SCAN's change to a fine one, and they aren't shifted to the measured gap. As a check of the size, r²SCAN's lowest structures were relaxed again in the large cell. There is no spin–orbit coupling, dispersion term or vibrational energy. Each run's spin is collinear and fixed. Open shells with no net spin were tried only on dangling bonds in a covalent crystal, or where some moments had turned over by themselves. Holes on separate anions were mostly tried only with parallel spins, so their net spin is undecided.", "known_error": "Against 60 measured levels of pairs, most of them in Si and none a deep one in an oxide, this method's HSE06 missed by 0.09 eV on average and by at most 0.42, so close levels or spins may be in the wrong order, and 14 of the 60 came out metastable or at or beyond a band's edge. Against 18 measured binding energies HSE06 missed by 0.21 eV on average and by at most 0.74, nearly always binding too strongly. Other functionals' values weren't checked against measurements. Levels in wide-gap oxides and nitrides are probably less sure, since they move with the share of exact exchange. The large cell moved about 95% of r²SCAN's levels and bindings by 0.09 eV or less, though it tends to move a layered host's further. Searching 61 defects again, with three times the random moves, found a lower state in HSE06 for 5 of them, by 0.2 to 0.5 eV, and at 7 of 183 stable charges.", "definitions": "Each charge has the lowest sites, shape and spin that were found for it, so a level may join states on unlike sites. Levels are thermodynamic. Stable charges, structures and unlabelled values are HSE06's. A level at or just beyond an edge is of a localised state, and may lie inside the real gap, above all where HSE06's is too narrow. Another functional's values are for the same charges, from its own valence band, and may lie outside its own gap. They're left out where no such state was obtained in it, or its lowest isn't counted. A state isn't counted if a carrier has over 30% of its weight spread on the far half of the atoms, so shallow, hydrogen-like levels are missing, and such a donor or acceptor shows as charged across the gap. Nor is one in which the host breaks down at an extreme charge, by joining its anions with more holes than the parts bring or by further atoms leaving their sites, though most that have a milder charge's shape do count, as do most pairs with v_O at +2. Such states weren't searched in full. A state's energy is its cell's less the perfect cell's, with its electrons exchanged at the valence band's top and no reservoir for its atoms. Its nearest atoms are in Å from its middle. An atom's moment is the spin in its share of the cell, which can be a neighbour's dangling bond's. A small v is a vacancy.", "notes_with_values_in_HSE06_unless_they_name_another_method": ["Some of these results are doubtful; see the notes after them."], "band_gap_eV": {"HSE06": 5.79, "PBE0": 6.56, "r2SCAN": 5.0}, "stable_charges_in_HSE06": [-1], "charge_transition_levels": [], "states": [{"method": "HSE06", "charge": -1, "stable_for_fermi_levels_eV": [0.0, 5.79], "net_spin_μB": 0, "structure": "One Be lies on a 4-fold site of B, with 4 N at 1.65 Å.", "energy_eV": {"HSE06": 66.548}, "of_which_Kumagai_Oba_correction_eV": 0.271, "nearest_atoms": ["Be 0.00 0.00 0.00", "N -0.95 0.95 -0.95", "N 0.95 -0.95 -0.95", "N 0.95 0.95 0.95", "N -0.95 -0.95 0.95"]}], "search": {"charges_tried": [-3, -2, -1, 0, 1, 2, 3], "r2SCAN_relaxations_in_the_small_cell": 279, "r2SCAN_relaxations_in_the_main_cell": 8, "HSE06_relaxations": 7}, "host_crystal": {"lattice": "relaxed in r²SCAN", "primitive_cell_Å": ["1.8048 -1.8048 0.0000", "-1.8048 0.0000 -1.8048", "1.8048 1.8048 0.0000"], "atoms_Å": ["B 0.0000 0.0000 0.0000", "N 0.9024 -0.9024 -0.9024"], "static_permittivity_in_r2SCAN_xx_yy_zz": [6.9, 6.9, 6.9], "supercells": {"small": {"atoms": 96, "nearest_image_Å": 8.8}, "main": {"atoms": 216, "nearest_image_Å": 10.8, "matrix": [[-3, 0, 3], [-3, 0, -3], [-3, -6, -3]], "k_point": [0.23, -0.23, -0.25]}, "large": {"atoms": 512, "nearest_image_Å": 14.4}}}, "notes_on_the_results": {"notes_with_values_in_HSE06_unless_they_name_another_method": ["Be_B(+1) has a state whose carrier is too diffuse for this cell (37% of it is on the far half of the atoms), which isn't counted. As the cell gives it, it would be stable by up to 0.19 eV, so a level near that band may be missing.", "Be_B(0) has a state whose carrier is too diffuse for this cell (32% of it is on the far half of the atoms), which isn't counted. As the cell gives it, it would be stable by up to 0.30 eV, so a level near that band may be missing."]}, "run_times": ["search of many r²SCAN relaxations, four at a time, in the small cell, 7 runs (96 atoms): 126 to 478 s each on 16 vCPUs (AMD EPYC).", "r²SCAN relaxation, in the main cell, 9 runs: 24 to 130 s each on 8 vCPUs (AMD EPYC).", "HSE06 band edges, in the primitive cell (2 atoms): 5 s on 32 vCPUs (AMD EPYC).", "r²SCAN band edges, in the primitive cell, 2 runs (2 atoms): 6 to 28 s each on 32 vCPUs (AMD EPYC).", "HSE06 relaxation, in the main cell, 8 runs: 4 to 15 s each on one H100.", "r²SCAN relaxation, in the large cell, 2 runs: 4 to 5 s each on one H100.", "PBE0 relaxation, in the main cell, 4 runs: 4 to 16 s each on one H100.", "PBE0 band edges, in the primitive cell (2 atoms): 5 s on 32 vCPUs (AMD EPYC)."]}